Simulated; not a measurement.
{"kind": "a ferroelectric domain wall in a random alloy", "material": "Al₀.₅₈₃Lu₀.₄₁₇N", "phase": "wurtzite (P6₃mc), whose non-polar parent has flat hexagonal layers. That phase is assumed, and needn't be the stable one, nor switch in practice", "condition": "on its own relaxed lattice", "wall": "180° wall on (11-20), the armchair inversion boundary", "method": "Plane-wave PAW DFT at 0 K, with no applied field and no zero-point energy, in the DFT code, whose builds are named with the runs below. The main method is r²SCAN+rVV10, on whose forces the structures were relaxed. The periodic cell has 240 sites and two walls, and is 25 Å long. It holds one random arrangement (number 1), with the guests spread evenly over the planes, and its lattice is the single domain's, relaxed in the host's shape. The wall's energy is the mean of four walls, from two cells in which the domains have changed places, so that the alloy's local preference for either domain cancels. One wall was then put at four places, 1.7 Å apart, which climbing elastic bands join, with the wall held flat, so that all the rows of atoms in one plane reverse together. A wall that moves row by row meets lower barriers. The learned potential PET-MAD proposed starts and steps. It relaxed 6 shaken copies of each single domain, 11 of each place of the wall and several starting paths for each band, and DFT tried the lowest. A copy of a single domain in which a row had reversed wasn't counted, though in a rich alloy one can be lower. The values in r²SCAN, PBEsol, LDA and HSE06 are single points on the main method's structures, stretched as each one's lattice of the pure host is, which tend to agree better than separate relaxations would. In a rich alloy the pure host's stretch leaves the other methods under stress. The DFT code's energies are on a shifted 2×2×1 k-mesh, at a cutoff of 540 eV (510 in HSE06). Its search for lower electronic states was on for each of those points, which were closed shells, without spin.", "numerical_checks": "One arrangement in a small cell is only a sample. Along one series of AlScN the wall's energy strayed from a smooth trend by up to about 20%. Barriers hold only for the cell that is named, since in AlN eight lone defects' effects on one changed by 100% of their mean size, on average, in a cell of twice the area.", "series": ["The 180° wall on (11-20), the armchair inversion boundary, in AlN alloyed with Lu, in arrangement 1, changing the share of its Al that is replaced", "The 180° wall on (11-20), the armchair inversion boundary, in AlN with about 42% of its Al replaced, in arrangement 1, changing the guests"], "lab_check": "No measured barrier or binding energy was found, nor any directly measured wall energy, so those are unchecked. The main method met five of six marks on walls' structure and gap, which were set beforehand. At GaN's (10-10) wall one domain's Ga layers lie 7.5 pm along c from the other's N layers, against a measured 8 ± 1 (7% less), and the wall expands by 4.7 pm, against 0 ± 4, which is the miss (1.7% of the planes' spacing; Labat et al., doi:10.1021/acsnano.5b03857). That plane is lower than (11-20), as is seen. The gap there is unchanged within 0.4%, where luminescence suggests a fall of 0.55% (arXiv:1607.04036). That met its mark only barely, so small changes of a gap shouldn't be trusted. In GaN with 31% Sc, the steps between facing columns are 2% larger for the metals, and 15% smaller for N, than those imaged in a film that its authors modelled at that share (arXiv:2312.08645).", "wall_energy_mJ_per_m2": {"r²SCAN+rVV10": 194, "r²SCAN": 187, "PBEsol": 180, "LDA": 189, "HSE06": 184}, "mean_barrier_of_the_three_steps_in_both_directions_mJ_per_m2": {"r²SCAN+rVV10": 172, "r²SCAN": 173, "PBEsol": 153, "LDA": 161, "HSE06": 173}, "agreement": "The methods agree on the sign of the wall's energy, and span 7% of the largest value. The methods agree on the sign of the mean barrier to one step of the wall, and span 12% of the largest value.", "frame": "The wall lies in the xy plane, with the domain A above it and B below, and a step moves it upwards, so that B grows. From the non-polar parent, A's cations are shifted against its anions towards +x, and B's towards −x, and at a 90° wall both towards +z as well. A row is a line of atoms along x.", "steps": [{"band": 1, "cations_in_the_rows_that_reverse": {"Al": 5, "Lu": 3}, "barrier_upwards_and_downwards_eV": {"r²SCAN+rVV10": [1.469, 1.516], "r²SCAN": [1.482, 1.524], "PBEsol": [1.327, 1.343], "LDA": [1.368, 1.388], "HSE06": [1.49, 1.537]}}, {"band": 2, "cations_in_the_rows_that_reverse": {"Lu": 4, "Al": 4}, "barrier_upwards_and_downwards_eV": {"r²SCAN+rVV10": [1.155, 1.127], "r²SCAN": [1.165, 1.126], "PBEsol": [1.032, 1.019], "LDA": [1.072, 1.058], "HSE06": [1.153, 1.116]}}, {"band": 3, "cations_in_the_rows_that_reverse": {"Al": 5, "Lu": 3}, "barrier_upwards_and_downwards_eV": {"r²SCAN+rVV10": [0.951, 1.479], "r²SCAN": [0.972, 1.49], "PBEsol": [0.865, 1.298], "LDA": [0.895, 1.339], "HSE06": [0.94, 1.513]}}], "in_r²SCAN+rVV10": {"lattice_Å": {"a": 3.373, "c": 5.107}, "shift_between_the_domains_as_a_share_of_the_pure_host's": 0.885, "wall's_area_in_the_cell_Å2": 119.4, "pure_host's_wall_energy_mJ_per_m2": 299, "bonds_and_charges": {"about": "An ion's neighbours are the counter-ions within 1.27 times the mean of its three shortest bonds.", "in_a_single_domain": {"Al": {"ions_by_number_of_neighbours": {"4": 70}, "shortest_mean_longest_bond_Å": [1.846, 1.931, 2.166], "least_and_most_Bader_charge": [2.47, 2.5]}, "N": {"least_and_most_Bader_charge": [-2.5, -1.85]}, "Lu": {"ions_by_number_of_neighbours": {"4": 41, "5": 9}, "shortest_mean_longest_bond_Å": [2.09, 2.192, 2.733], "least_and_most_Bader_charge": [1.88, 1.97]}}, "within_2.9_Å_of_the_walls": {"Al": {"ions_by_number_of_neighbours": {"4": 38}, "shortest_mean_longest_bond_Å": [1.822, 1.925, 2.198], "least_and_most_Bader_charge": [2.47, 2.5]}, "N": {"least_and_most_Bader_charge": [-2.5, -2.01]}, "Lu": {"ions_by_number_of_neighbours": {"4": 18, "5": 8}, "shortest_mean_longest_bond_Å": [2.087, 2.207, 2.697], "least_and_most_Bader_charge": [1.89, 1.97]}}}}, "gap_on_the_k-mesh,_which_misses_Γ,_in_a_single_domain_and_with_the_walls_eV": {"r²SCAN+rVV10": [3.59, 3.44], "HSE06": [4.4, 4.25]}, "structure_in_r²SCAN+rVV10": {"about": "The atoms within 2.9 Å of the plane where the domains were joined, in Å.", "cell": [[10.215, 0.0, 0.0], [0.0, 11.684, 0.0], [-0.057, 2.64, 25.297]], "atoms": ["Lu -0.025 4.855 -2.588", "Al 2.254 6.733 -2.488", "N 0.378 6.987 -2.493", "N 2.549 4.742 -2.578", "Lu -0.207 10.722 -2.633", "Al 2.286 1.076 -2.556", "N 0.391 1.168 -2.552", "N 2.771 10.920 -2.596", "Lu 4.833 4.888 -2.497", "Al 7.473 6.735 -2.408", "N 5.625 6.906 -2.206", "N 7.974 4.940 -2.446", "Lu 4.991 10.774 -2.589", "Al 7.450 0.987 -2.755", "N 5.583 1.084 -2.834", "N 7.741 10.744 -2.717", "Al -0.268 1.986 -0.962", "Al 2.261 3.757 -0.845", "N 0.392 3.683 -0.875", "N 2.850 1.950 -0.890", "Al -0.203 7.724 -0.850", "Lu 2.482 9.610 -0.873", "N 0.179 9.555 -0.897", "N 2.896 7.427 -0.892", "Lu 5.038 1.935 -0.949", "Al 7.519 3.918 -0.933", "N 5.621 3.940 -0.778", "N 7.974 2.058 -1.219", "Al 4.791 7.705 -0.745", "Lu 7.450 9.502 -0.935", "N 5.170 9.577 -0.661", "N 8.133 7.483 -0.860", "Lu 0.167 10.757 0.873", "Al 2.932 0.956 0.809", "N -0.214 1.215 0.837", "N 2.344 10.888 0.858", "Lu 0.221 4.765 0.929", "Al 2.915 6.654 0.837", "N -0.126 6.907 0.896", "N 2.534 4.744 0.872", "Al 5.522 10.611 0.910", "Lu 7.837 1.129 0.809", "N 4.940 0.699 0.846", "N 7.490 10.723 0.805", "Lu 5.607 4.977 1.066", "Al 8.214 6.672 0.815", "N 4.796 6.966 0.964", "N 7.892 4.706 0.852", "Al 0.420 7.755 2.487", "Lu 2.971 9.771 2.558", "N -0.201 9.521 2.585", "N 2.296 7.708 2.306", "Al 0.402 1.901 2.552", "Al 2.954 3.781 2.526", "N -0.246 3.625 2.671", "N 2.439 1.880 2.486", "Al 5.527 7.725 2.466", "Lu 7.821 9.618 2.581", "N 5.266 9.702 2.647", "N 7.380 7.524 2.248", "Lu 5.309 1.813 2.681", "Al 8.108 3.708 2.587", "N 4.804 3.863 2.705", "N 7.455 1.932 2.800"]}, "run_times": ["r²SCAN+rVV10 relaxation of the unit cell, with starts or steps proposed by the learned potential PET-MAD, and its Berry phases (4 atoms): 26 s on 8 vCPUs (AMD EPYC).", "r²SCAN+rVV10 relaxations and elastic bands of a clean wall in the DFT code, with starts or steps proposed by the learned potential PET-MAD (60 atoms): 322 s on 8 vCPUs (AMD EPYC).", "r²SCAN+rVV10 single points, with a search for lower electronic states (60 atoms): 61 s on 8 vCPUs (AMD EPYC).", "r²SCAN+rVV10 relaxations of the alloy's two single domains, in the DFT code, with starts or steps proposed by the learned potential PET-MAD (240 atoms): 1,303 s on 16 vCPUs (Intel Xeon).", "r²SCAN+rVV10 relaxations of the alloy with the wall at one place, in the DFT code, with starts or steps proposed by the learned potential PET-MAD, 5 runs (240 atoms): 369 to 747 s each on 16 vCPUs (AMD EPYC, Intel Xeon).", "r²SCAN+rVV10 elastic bands of one step of the wall, in the DFT code, with starts or steps proposed by the learned potential PET-MAD, 3 runs (240 atoms): 3,485 to 5,675 s each on 16 vCPUs (AMD EPYC, Intel Xeon).", "r²SCAN+rVV10 single points, with a search for lower electronic states (240 atoms): 2,594 s on 16 vCPUs (Intel Xeon).", "r²SCAN relaxation of the unit cell, with starts or steps proposed by the learned potential PET-MAD, and its Berry phases (4 atoms): 22 s on 8 vCPUs (AMD EPYC).", "r²SCAN single points, with a search for lower electronic states (240 atoms): 2,064 s on 16 vCPUs (Intel Xeon).", "PBEsol relaxation of the unit cell, with starts or steps proposed by the learned potential PET-MAD, and its Berry phases (4 atoms): 20 s on 8 vCPUs (AMD EPYC).", "PBEsol single points, with a search for lower electronic states (240 atoms): 671 s on 16 vCPUs (AMD EPYC).", "LDA relaxation of the unit cell, with starts or steps proposed by the learned potential PET-MAD, and its Berry phases (4 atoms): 17 s on 8 vCPUs (AMD EPYC).", "LDA single points, with a search for lower electronic states (240 atoms): 882 s on 16 vCPUs (Intel Xeon).", "HSE06 relaxation of the unit cell, with starts or steps proposed by the learned potential PET-MAD (4 atoms): 19 s on 8 vCPUs (AMD EPYC).", "HSE06 single points, with a search for lower electronic states (240 atoms): 408 s on one H100."]}